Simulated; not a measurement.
{"formula": "AuAl5Te8", "space_group": "P-42m", "property": "vacancy", "of": {"defect": "Au vacancy", "charge": 0}, "method": {"name": "r²SCAN+rVV10 supercell, relaxed in a fixed cell", "program": "dft", "known_error": "In 25 pure metals the vacancy's energy was 0.3 eV from the measured one on average and up to 1.1 eV off, and five vacancies other than O's in compounds with a gap were 0.2 to 1.1 eV too low; no alloy or metallic compound was checked, and of magnetic compounds only two oxides, whose O vacancies were 0.3 and 0.9 eV too high."}, "notes": ["It is in a supercell of 70 atoms that repeats every 13.3 Å.", "This functional tends to spread holes that may really be localised, with a distortion and a deep level, and no starting structure was made to localise a single one.", "Only the neutral defect was calculated, though in a crystal with a gap a charged one may cost less.", "The values leave out spin–orbit coupling.", "The remaining notes are on the crystal's structure and ground state.", "Without spin–orbit coupling, a narrow gap in r²SCAN+rVV10 of a compound of Sb, Te, Hg or Tl can be too wide as well as too narrow."], "caution": "Some of these results are doubtful; see the notes after them.", "structure": {"cell": {"a": 5.936, "c": 12.207}, "sites": [["Au", "1a", 0, 0, 0], ["Al", "1b", 0.5, 0.5, 0.5], ["Al", "4m", 0, 0.5, 0.2493], ["Te", "4n", 0.2324, 0.2324, 0.3861], ["Te", "4n", 0.2703, 0.2703, 0.8759]], "relaxed_in": "r²SCAN+rVV10", "starting_structure": "a guess, made by putting other elements into a structure that a learned potential had relaxed, and scaling its cell"}, "values": {"formation_energy_with_its_atom_put_in_its_element_eV": 0.15, "the_same_with_no_atom_moved_eV": 0.44, "element_as": "fcc Au (space group Fm-3m)", "change_of_net_moment_muB": null}, "ground_state": {"method": "r²SCAN+rVV10", "program": "dft", "energy_above_hull_meV_per_atom": 17, "magnetic_order": "none"}, "notes_on_the_results": {"notes": ["Relaxing moves the nearest atoms: 4 Te by 0.22 Å inwards.", "It has no moment in this cell, where both spins share an odd number of electrons equally, though a lone vacancy would have at least one unpaired. The crystal's gap in r²SCAN+rVV10 is 1.16 eV, and the vacancy leaves 1.0 holes in the valence band or near it. Electrons or holes crowd the band of so small a cell, and an estimate of that, 0.05 eV, has been taken off the energy.", "A learned potential (PET-OMat) gave DFT its first guess, and found no other low minimum by pushing the atoms around this vacancy.", "The crystal lies above a mixture that has elemental Au, so Au's chemical potential in it may be above the element's, which would raise the energy by as much."]}, "run_times": {"this_property": ["The learned potential PET-OMat, relaxations of a supercell with a vacancy (69 atoms, 1 defect position): 25 s on 16 vCPUs (Intel Xeon).", "r²SCAN+rVV10 relaxation in a fixed cell, 2 runs (4 k-points, 5 steps): 37 s (69 atoms) and 49 s (70 atoms) on 16 vCPUs (AMD EPYC).", "r²SCAN+rVV10 single point, 4 runs (69 atoms): from 21 s (4 k-points) to 87 s (8 k-points) on 16 vCPUs, summing to 3.1 min.", "r²SCAN+rVV10 single point, 2 runs (14 atoms): 15 s (20 k-points) and 22 s (40 k-points) on 4 vCPUs (AMD EPYC).", "Together these used 82 vCPU-minutes.", "Its runs, timed or not, include those on the perfect crystal, but not any shared ones behind its element's energy."]}}